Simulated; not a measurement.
{"formula": "CsNp(AsO4)2", "space_group": "P-3", "property": "band gap", "method": {"name": "HSE06, without phonons or spin–orbit coupling", "program": "dft", "known_error": "We have no test on such magnets, and in our tests on four magnetic dioxides of actinides HSE06 missed the measured gap by 0.3 eV on average."}, "notes": ["The least direct gap is taken within one spin.", "Spin–orbit coupling, which is left out, splits a partly filled f shell, and may change this gap markedly.", "The remaining notes are on the crystal's structure and ground state.", "A partly filled 5f shell has several states in r²SCAN, and a calculation can end in one that is up to 0.1 eV per atom above the lowest, with another gap and another ranking of the magnetic orders.", "The ground state's moments on neptunium are the spins alone, without the orbital moments that spin–orbit coupling brings. The real moments on neptunium, and their order, may be quite different, or they may vanish.", "r²SCAN puts the filled 5f levels of neptunium too high and the empty ones too low, so the real gap may be much wider than r²SCAN's, as it was by 1.5 to 2 eV in our tests of three dioxides.", "r²SCAN can choose the wrong magnetic order, or give one to a crystal that really has none."], "caution": "The crystal's structure or ground state is in some doubt; see the notes after the results.", "values": {"band_gap_eV": 3.22, "gap_type": "indirect, but nearly direct", "valence_top_at": "K", "conduction_bottom_at": "L", "least_direct_gap_eV": 3.24, "least_direct_gap_at": "M", "band_gap_with_spin_orbit_eV": null}, "structure": {"cell": {"a": 5.284, "c": 9.424}, "sites": [["Cs", "1a", 0, 0, 0], ["Np", "1b", 0, 0, 0.5], ["As", "2d", "1/3", "2/3", 0.2921], ["O", "2d", "1/3", "2/3", 0.1192], ["O", "6g", 0.0594, 0.3494, 0.3642]], "relaxed_in": "r²SCAN", "starting_structure": "a calculated one from the Alexandria database"}, "ground_state": {"method": "r²SCAN", "program": "dft", "energy_above_hull_meV_per_atom": 5, "band_gap_eV": 1.17, "band_gap_with_spin_orbit_eV": 0.9, "magnetic_order": "ferromagnetic", "kind_of_order_is_decided_in_this_method": false}, "notes_on_the_results": {"notes": ["Both edges belong to the majority spin.", "HSE06 with spin–orbit coupling isn't set up here for magnets. The change that the coupling makes in r²SCAN would leave a gap of 2.95 eV, but what it does to this partly filled shell there needn't hold in HSE06.", "The remaining notes are on the crystal's structure and ground state.", "The magnetic order is undecided, since the lowest states are too close to rank with confidence.", "A run with spin–orbit coupling can settle in several states, so it was started both afresh and from the saved density of a run without the coupling. The start from the density gives the values with the coupling, since it ended 204 meV per Np atom below the fresh start, which had a gap of 0.11 eV. These starts can't rule out a still lower state. Each run that read the density was on the DFT code, and its time includes a repeat of the run that saved it."]}, "run_times": {"this_property": ["HSE06 single point with band energies, 2 runs (12 atoms, 36 k-points, bands at 3 k-points, spin-polarised): 75 s to 2.0 min each on 16 vCPUs (Intel Xeon).", "PBEsol+U single point, 2 runs (12 atoms, 12 k-points, spin-polarised): 7 to 8 s each on 4 vCPUs (Intel Xeon).", "PBEsol+U search for the lowest filling of the orbitals (12 atoms, 12 k-points, spin-polarised, light settings): 19 s on 4 vCPUs (Intel Xeon).", "Together these used 54 vCPU-minutes."]}}